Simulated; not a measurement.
{"reaction": "Hf(NEtMe)4 → HfH(NEtMe)3 + MeN=CHMe", "what": "β-Hydride elimination from NEtMe in tetrakis(ethylmethylamido)hafnium (TEMAH), in the gas", "ligands": {"NEtMe": "ethylmethylamido"}, "about": "Each species is calculated as one uncharged molecule in vacuum, in its lowest form found, whatever its form in a real solid, liquid or vapour. Molecules are chosen to fill series, and some have never been made.", "series": ["β-Hydride elimination from NEtMe in M(NEtMe)4, in the gas", "β-Hydride elimination from X in HfX4, in the gas", "β-Hydride elimination from NEtMe in Hf(NEtMe)Z3, in the gas"], "method": {"program": "The DFT code, in Gaussian basis sets, with all electrons and scalar relativity (X2C).", "structures": "Shapes, conformers and spins were searched with the learned potential OrbMol-v2. The lowest few of each spin were then relaxed in PBE0-D3(BJ), which also gave the harmonic vibrations. That used x2c-TZVPPall on C and H, and the energies' basis on other atoms.", "energies": "Single points on those structures, each with a search for lower electronic states, in x2c-TZVPPall (quadruple zeta from K on) with added diffuse functions, and with no counterpoise correction. Open shells are unrestricted, and so is a singlet where that lowers it. Each species has the spin that is lowest in ωB97M-V, which is the main method. ωB97M(2) is a double hybrid.", "thermal_terms": "An ideal gas at 1 bar, of rigid rotors with PBE0-D3(BJ)'s unscaled harmonic vibrations. The entropy of modes under about 100 cm⁻¹ is damped by Grimme's formula. Only one conformer counts, so entropies and free energies of floppy molecules are rough. All the methods share these terms, and the spin–orbit shift.", "charges_and_bond_orders": "Intrinsic charges and spin populations come from the DFT code's own form of intrinsic atomic orbitals, and bond orders are Wiberg–Mayer indices in similar orbitals.", "spin_orbit_coupling": "Its shift is that of self-consistent two-component PBE0, in a triple-zeta basis with spin–orbit core potentials on heavy atoms. A light degenerate radical has its first-order lowering instead, and a free F, Cl or Br atom has its hydride's shift plus that lowering (an atom's from the DFT code's built-in PBE atom)."}, "check_against_measurements": "This kind of step is unchecked, as the check had no such case. On 16 measured enthalpies of reductive elimination (of H2, CH4, SiH4 or a halogen, mostly from groups 13 and 14), ωB97M-V is off by a mean of 11 kJ/mol (3.7%), and passes the marks that were set beforehand.", "check_of_the_search": "Of 139 random reactions that were searched again, with 2.5 times the effort and other random starts, 0 of 263 species and 2 of 32 saddles came out over 4 kJ/mol lower. The largest fall in a barrier was 41 kJ/mol (13%). The reaction enthalpies moved by a mean of 0.1 kJ/mol (0.04%). That leaves out 1 whose repeat hadn't ended.", "products_less_reactants": {"enthalpy_at_298_K_kJ_per_mol": {"ωB97M-V": 164.9, "PBE0-D3(BJ)": 172.9, "r²SCAN-D4": 165.5, "ωB97M(2)": 169.1}, "agreement": "The 4 values agree on its sign. They span 8 kJ/mol, or 5% of ωB97M-V's.", "its_parts_kJ_per_mol": {"ωB97M-V electronic energy": 184.3, "spin–orbit shift": 0.0, "PBE0-D3(BJ) zero-point energy": -18.8, "heating to 298 K": -0.6}, "PBE0-D3(BJ)_entropy_at_298_K_J_per_mol_K": 179, "ωB97M-V_Gibbs_energy_at_1_bar_kJ_per_mol": {"298 K": 112, "500 K": 72, "700 K": 32}, "D3(BJ)_dispersion's_part_of_PBE0's_value_kJ_per_mol": 24.5}, "barrier": {"path": "One step, in the reactant's spin, in which a hydrogen moves from the ligand's β carbon to the centre, through a four-membered ring. No other mechanism was searched, and one may be faster.", "search": "It's the lowest found in 48 tries with the learned potential OrbMol-v2, refined in PBE0-D3(BJ). It was followed downhill to both sides in PBE0-D3(BJ) too.", "check_against_measurements": "This reaction counts as unchecked, as the check had too few cases like it. A check on 9 measured activation energies (of β-hydride elimination from alkyls of B, Al and Ga, and of the decay of SiH4, Si2H6 and GeH4) missed its marks, as only 5 gave a saddle in PBE0. With ωB97M-V added for such saddles, 9 of the same cases give one, and ωB97M-V is off by a mean of 10 kJ/mol (6.3%), and most on Si2H6, whose saddle lies under its products. Its changes between like molecules are 83% off, and too few are clear for a verdict.", "notes": ["In enthalpy the saddle lies below the separate products, so parting those takes more than this barrier."], "from_the_separate_reactants_to_the_saddle_without_tunnelling": {"enthalpy_at_298_K_kJ_per_mol": {"ωB97M-V": 160.2, "PBE0-D3(BJ)": 168.2, "r²SCAN-D4": 160.2, "ωB97M(2)": 163.0}, "agreement": "The 4 values agree on its sign. They span 8 kJ/mol, or 5% of ωB97M-V's.", "its_parts_kJ_per_mol": {"ωB97M-V electronic energy": 175.7, "spin–orbit shift": 0.1, "PBE0-D3(BJ) zero-point energy": -14.2, "heating to 298 K": -1.5}, "PBE0-D3(BJ)_entropy_at_298_K_J_per_mol_K": -12, "ωB97M-V_Gibbs_energy_at_1_bar_kJ_per_mol": {"298 K": 164, "500 K": 165, "700 K": 166}, "D3(BJ)_dispersion's_part_of_PBE0's_value_kJ_per_mol": -3.3}, "saddle_in_PBE0-D3(BJ)": {"imaginary_wavenumber_cm⁻¹": 163, "breaking": [{"bond": "C–H", "length_Å": 2.157, "order": 0.11}, {"bond": "Hf–N", "length_Å": 2.41, "order": 0.33}], "forming": [{"bond": "Hf–H", "length_Å": 1.927, "order": 0.62}], "moving_hydrogen's_intrinsic_charge_e": -0.35, "centre's_intrinsic_charge_e": 1.28, "atoms_Å": "Hf 0.000 0.000 0.000; C 1.203 -1.209 -2.764; C 0.661 0.176 -3.056; N 0.123 0.815 -1.884; C -0.384 2.130 -2.178; H 2.022 -1.175 -2.039; H 0.423 -1.857 -2.357; H 1.591 -1.675 -3.671; H -0.111 0.105 -3.841; H 1.462 0.798 -3.496; H -0.810 2.599 -1.288; H 0.401 2.801 -2.562; H -1.178 2.100 -2.940; C -3.452 1.481 1.838; C -2.137 0.779 2.147; N -1.025 1.184 1.314; C -0.637 2.560 1.524; H -3.736 1.322 0.796; H -3.393 2.557 2.014; H -4.250 1.089 2.473; H -1.886 0.951 3.207; H -2.275 -0.299 2.030; H -1.402 3.277 1.199; H 0.281 2.790 0.978; H -0.435 2.762 2.588; C -2.781 -1.606 -2.341; C -2.597 -1.017 -0.949; N -1.406 -1.463 -0.249; C -1.492 -2.834 0.175; H -2.847 -2.694 -2.313; H -1.940 -1.331 -2.981; H -3.698 -1.229 -2.800; H -2.570 0.076 -1.042; H -3.488 -1.238 -0.338; H -0.605 -3.102 0.747; H -1.568 -3.539 -0.665; H -2.375 -3.004 0.812; C 1.824 -0.110 2.770; C 2.438 0.001 1.420; N 2.143 0.935 0.585; C 3.073 1.155 -0.510; H 1.694 -1.152 3.055; H 0.872 0.416 2.824; H 2.520 0.356 3.479; H 1.051 -1.470 0.669; H 3.322 -0.624 1.245; H 3.723 0.289 -0.690; H 3.706 2.011 -0.263; H 2.529 1.392 -1.422"}}, "rates": {"method": "Transition-state theory for this one path, with no tunnelling or recrossing. It's capped where the step or its reverse would outrun the collisions of hard spheres 5 Å across. It's the forward rate alone, in the high-pressure limit, so a small molecule at a reactor's pressure can be far slower, and a surface far faster. The rates aren't checked against measurements, and an error of 10 kJ/mol changes one 8-fold at 300 °C. The methods share their entropies, whose error can be tenfold too, and isn't in the spread.", "200 °C": {"log10_of_the_rate_per_s": {"ωB97M-V": -5.2, "PBE0-D3(BJ)": -6.1, "r²SCAN-D4": -5.2, "ωB97M(2)": -5.5}, "spread_across_methods_in_powers_of_ten": 0.9, "in_ωB97M-V": {"set_by": "the saddle", "ΔH_kJ_per_mol": 160, "log10_of_the_prefactor_of_exp(−ΔH/RT)_per_s": 12.5}}, "300 °C": {"log10_of_the_rate_per_s": {"ωB97M-V": -2.0, "PBE0-D3(BJ)": -2.7, "r²SCAN-D4": -2.0, "ωB97M(2)": -2.2}, "spread_across_methods_in_powers_of_ten": 0.7, "in_ωB97M-V": {"set_by": "the saddle", "ΔH_kJ_per_mol": 160, "log10_of_the_prefactor_of_exp(−ΔH/RT)_per_s": 12.6}}, "400 °C": {"log10_of_the_rate_per_s": {"ωB97M-V": 0.3, "PBE0-D3(BJ)": -0.3, "r²SCAN-D4": 0.3, "ωB97M(2)": 0.1}, "spread_across_methods_in_powers_of_ten": 0.6, "in_ωB97M-V": {"set_by": "the saddle", "ΔH_kJ_per_mol": 160, "log10_of_the_prefactor_of_exp(−ΔH/RT)_per_s": 12.7}}}, "species": [{"species": "Hf(NEtMe)4", "name": "tetrakis(ethylmethylamido)hafnium (TEMAH)", "formula": "C12H32HfN4", "spin": "singlet", "starts_relaxed": {"by the learned potential": 84, "by DFT, until clearly higher": 2}, "in_PBE0-D3(BJ)": {"bonds_to_the_centre": [{"ligand": "NEtMe", "count": 3, "distances_Å": {"Hf–N": 2.048}, "bond_order": 0.94, "relaxed_force_constant_N_per_m": 288, "ligand's_intrinsic_charge_e": -0.34}, {"ligand": "NEtMe", "count": 1, "distances_Å": {"Hf–N": 2.036}, "bond_order": 0.96, "relaxed_force_constant_N_per_m": 293, "ligand's_intrinsic_charge_e": -0.33}], "angles_degrees": {"N–Hf–N": [107, 108, 109, 110, 114]}, "centre's_charge_e": {"intrinsic": 1.36, "Bader": 2.45}, "dipole_moment_D": 0.15, "highest_filled_level_eV": -5.69, "orbital_gap_eV": 5.45, "zero_point_energy_kJ_per_mol": 1152.6, "entropy_at_298_K_J_per_mol_K": 720, "strongest_harmonic_infrared_bands_[cm⁻¹,km/mol]": [[1069, 111], [1181, 118], [2941, 194], [2952, 159], [2961, 570]], "atoms_Å": "Hf 0.000 0.000 0.000; C 0.936 -0.985 -2.979; C 0.595 0.491 -3.031; N 0.204 1.038 -1.754; C -0.120 2.440 -1.871; H 1.747 -1.184 -2.273; H 0.074 -1.584 -2.675; H 1.261 -1.336 -3.959; H -0.208 0.647 -3.771; H 1.464 1.048 -3.420; H -0.424 2.857 -0.909; H 0.737 3.026 -2.235; H -0.948 2.609 -2.575; C -3.308 1.913 1.786; C -2.203 0.905 2.073; N -0.964 1.160 1.375; C -0.288 2.355 1.823; H -3.524 1.955 0.716; H -3.032 2.917 2.111; H -4.225 1.638 2.311; H -2.020 0.881 3.160; H -2.551 -0.096 1.803; H -0.824 3.278 1.563; H 0.707 2.429 1.370; H -0.144 2.356 2.914; C -2.868 -0.695 -1.367; C -2.246 -1.984 -0.866; N -0.989 -1.787 -0.183; C -0.435 -3.050 0.243; H -2.217 -0.190 -2.085; H -3.065 -0.002 -0.545; H -3.820 -0.896 -1.861; H -2.958 -2.492 -0.195; H -2.108 -2.670 -1.720; H 0.524 -2.912 0.745; H -0.263 -3.726 -0.609; H -1.106 -3.575 0.939; C 2.524 -0.011 3.127; C 1.921 -0.920 2.064; N 1.866 -0.354 0.732; C 3.159 -0.130 0.140; H 2.496 -0.496 4.105; H 1.967 0.924 3.191; H 3.566 0.227 2.907; H 0.900 -1.179 2.379; H 2.476 -1.872 2.046; H 3.752 -1.057 0.100; H 3.757 0.612 0.684; H 3.047 0.239 -0.881"}}, {"species": "HfH(NEtMe)3", "name": "tris(ethylmethylamido)hydridohafnium", "formula": "C9H25HfN3", "spin": "singlet", "starts_relaxed": {"by the learned potential": 52, "by DFT, until clearly higher": 2}, "in_PBE0-D3(BJ)": {"bonds_to_the_centre": [{"ligand": "H", "count": 1, "distances_Å": {"Hf–H": 1.876}, "bond_order": 0.78, "relaxed_force_constant_N_per_m": 150, "ligand's_intrinsic_charge_e": -0.39}, {"ligand": "NEtMe", "count": 1, "distances_Å": {"Hf–N": 2.033}, "bond_order": 0.99, "relaxed_force_constant_N_per_m": 304, "ligand's_intrinsic_charge_e": -0.3}, {"ligand": "NEtMe", "count": 2, "distances_Å": {"Hf–N": 2.019}, "bond_order": 0.99, "relaxed_force_constant_N_per_m": 314, "ligand's_intrinsic_charge_e": -0.29}], "angles_degrees": {"H–Hf–N": [106, 110, 111], "N–Hf–N": [106, 110, 113]}, "centre's_charge_e": {"intrinsic": 1.24, "Bader": 2.36}, "dipole_moment_D": 1.67, "highest_filled_level_eV": -5.97, "orbital_gap_eV": 5.74, "zero_point_energy_kJ_per_mol": 881.0, "entropy_at_298_K_J_per_mol_K": 604, "strongest_harmonic_infrared_bands_[cm⁻¹,km/mol]": [[568, 244], [1621, 329], [2955, 324], [2969, 252], [2978, 132]], "atoms_Å": "Hf 0.000 0.000 0.000; H 0.963 -0.018 1.610; C 2.647 1.427 -0.899; C 2.398 0.298 -1.880; N 1.224 -0.478 -1.551; C 1.022 -1.553 -2.492; H 2.788 1.045 0.117; H 3.544 1.985 -1.170; H 1.815 2.138 -0.885; H 2.302 0.714 -2.896; H 3.282 -0.358 -1.909; H 1.879 -2.240 -2.514; H 0.133 -2.131 -2.236; H 0.887 -1.173 -3.515; C -0.897 2.117 -2.696; C -1.309 2.647 -1.339; N -0.947 1.763 -0.264; C -1.411 2.226 1.025; H 0.185 1.989 -2.762; H -1.357 1.145 -2.892; H -1.207 2.804 -3.485; H -0.860 3.641 -1.182; H -2.398 2.809 -1.328; H -0.961 3.185 1.313; H -1.139 1.513 1.821; H -2.503 2.343 1.053; C -3.521 -0.490 -0.470; C -2.753 -1.731 -0.072; N -1.347 -1.493 0.124; C -0.635 -2.700 0.490; H -4.575 -0.730 -0.619; H -3.453 0.279 0.301; H -3.132 -0.066 -1.398; H -2.889 -2.507 -0.842; H -3.189 -2.149 0.849; H 0.438 -2.502 0.629; H -0.995 -3.119 1.438; H -0.723 -3.479 -0.281"}}, {"species": "MeN=CHMe", "name": "N-methylethanimine", "formula": "C3H7N", "smiles": "CC=NC", "spin": "singlet"}], "run_times": ["search over shapes, conformers and spins, with the learned potential OrbMol-v2, 3 runs (11 to 49 atoms): 27 to 812 s each on 4 vCPUs (AMD EPYC, Intel Xeon).", "PBE0-D3(BJ) relaxations and vibrations, in the DFT code (49 atoms): 714 s on 32 vCPUs (AMD EPYC).", "single points in four functionals, with PBE0's charges and bond orders, in the DFT code, 2 runs (49 atoms): 191 to 196 s each on 32 vCPUs (AMD EPYC).", "PBE0-D3(BJ) relaxations and vibrations, in the DFT code (38 atoms): 461 s on 16 vCPUs (AMD EPYC).", "single points in four functionals, with PBE0's charges and bond orders, in the DFT code (38 atoms): 198 s on 16 vCPUs (AMD EPYC).", "PBE0-D3(BJ) relaxations and vibrations, in the DFT code (11 atoms): 15 s on 4 vCPUs (AMD EPYC).", "single points in four functionals, with PBE0's charges and bond orders, in the DFT code (11 atoms): 34 s on 4 vCPUs (AMD EPYC).", "PBE0 single points without and with spin–orbit coupling, in the DFT code, 3 runs (38 to 49 atoms): 17 to 26 s each on 16 vCPUs (AMD EPYC).", "PBE0 single points without and with spin–orbit coupling, in the DFT code (11 atoms): 4 s on 4 vCPUs (AMD EPYC).", "search for the saddle point, with the learned potential OrbMol-v2 (49 atoms): 3,565 s on 4 vCPUs (AMD EPYC).", "PBE0-D3(BJ) saddle search and vibrations, in the DFT code (49 atoms): 970 s on 32 vCPUs (AMD EPYC)."]}